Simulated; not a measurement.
{"formula": "ZrVO4", "space_group": "P2/c", "property": "magnetic ordering temperature, exchange couplings and magnons", "method": {"name": "r²SCAN+U (U = 1 eV on V) fit to collinear orders' energies, with a classical Monte Carlo", "program": "The DFT code and UppASD 6.0.2", "known_error": "On oxides and fluorides with a U it was mostly too low, and came within a quarter of the measured ordering temperature for 7 of 9 in our first test but only 1 of 11 in a second, where it gave 0.1 to 2 times the measured one, and it was far too high for a ferromagnetic iodide."}, "notes": ["The couplings are from the energies of collinear orders, with the relaxed crystal held. 21 runs were made, in cells of up to 24 atoms. The k-meshes have 40 to 90 points.", "The magnons are from linear spin-wave theory without anisotropy.", "The Curie–Weiss temperature is much rougher than an ordering temperature, and can have the wrong sign where couplings compete.", "A coupling's neighbours are the number of such pairs that an atom of its first site has, on average.", "With the same couplings, quantum spins S would have mean-field and Curie–Weiss temperatures (S + 1)/S times as large as these classical ones.", "With a U the couplings and magnons may still be too strong. Classical spins order too low, which can hide that in the temperature.", "The remaining notes are on the crystal's structure and ground state.", "r²SCAN+U can choose the wrong magnetic order, or give one to a crystal that really has none.", "A U can give moments to a compound with one d electron that really has none, as it does the metal SrVO₃, and VO₂, whose ions really pair."], "structure": {"cell": {"a": 4.865, "b": 5.152, "c": 5.022, "beta": 97}, "sites": [["Zr", "2e", 0, 0.2387, 0.25], ["V", "2f", 0.5, 0.6964, 0.25], ["O", "4g", 0.2376, 0.0811, 0.5959], ["O", "4g", 0.2547, 0.4345, 0.9836]], "relaxed_in": "r²SCAN+U (U = 1 eV on V)", "starting_structure": "a calculated one from the Alexandria database"}, "values": {"neel_temperature_K": 6.2, "mean_field_temperature_K": 8.4, "curie_weiss_temperature_K": -0.7, "model_keeps_the_order": true, "magnon_bandwidth_meV": 6.0, "fastest_magnon_speed_km_per_s": 1.9, "slowest_magnon_speed_km_per_s": 0.57, "mean_spins_with_what_they_induce_μB": {"V": 1.0}, "chief_couplings": [{"pair": "V–V", "distance_Å": 3.22, "neighbours": 2, "spins": "opposed", "J_meV": -0.22}, {"pair": "V–V", "distance_Å": 4.01, "neighbours": 2, "spins": "opposed", "J_meV": 0.19}, {"pair": "V–V", "distance_Å": 4.87, "neighbours": 2, "spins": "opposed", "J_meV": -0.37}, {"pair": "V–V", "distance_Å": 5.02, "neighbours": 2, "spins": "parallel", "J_meV": 0.07}, {"pair": "V–V", "distance_Å": 5.15, "neighbours": 2, "spins": "parallel", "J_meV": 0.31}, {"pair": "V–V", "distance_Å": 5.58, "neighbours": 2, "spins": "parallel", "J_meV": 0.08}, {"pair": "V–V", "distance_Å": 6.07, "neighbours": 2, "spins": "parallel", "J_meV": 0.04}, {"pair": "V–V", "distance_Å": 6.55, "neighbours": 2, "spins": "opposed", "J_meV": -0.14}, {"pair": "V–V", "distance_Å": 7.09, "neighbours": 4, "spins": "opposed", "J_meV": -0.02}]}, "ground_state": {"method": "r²SCAN+U", "program": "dft", "energy_above_hull_meV_per_atom": 2, "magnetic_order": "antiferromagnetic"}, "notes_on_the_results": {"notes": ["They are fitted to E = −Σ J e·e over pairs of unit vectors, so a positive J favours parallel spins. There are 10 couplings, out to 7.2 Å, which take in those of longer bonds. Of the couplings, 1 is too small to tell from none, and taken as none. The fit has no separate term for 2 bonds within that reach. The fit misses the energies by 0.03 meV per spin, where those energies span 2.2 meV per spin. So large a misfit could hide weak couplings that matter, so the results are rough.", "All of one atom's couplings add up to: V +2.17 meV. In such a sum each counts as positive where it favours this order. In the model, parallel spins lie 1.2 meV per spin above this order, with the structure held.", "In the model this order is stable against every small turn, so no spiral, canting or other order lies lower."]}, "run_times": {"this_property": ["r²SCAN+U single point, 11 runs (spin-polarised): from 19 s (12 atoms, 90 k-points) to 63 s (24 atoms, 40 k-points) on 4 vCPUs (AMD EPYC), summing to 5.6 min.", "r²SCAN+U single point, 10 runs (24 atoms, spin-polarised): from 12 s (40 k-points) to 23 s (45 k-points) on 16 vCPUs (AMD EPYC), summing to 2.5 min.", "UppASD, classical Heisenberg Monte Carlo temperature scan with the model's ground state and spin waves (4 spins and 40 couplings per cell, supercells of some thousands of spins): 19 s on 16 vCPUs (AMD EPYC).", "Together these used 68 vCPU-minutes."]}}